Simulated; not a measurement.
{"formula": "Mn4SiO4(TeO3)Cl2", "space_group": "P2_1/m", "property": "electronic permittivity and Born charges", "method": {"name": "HSE06 perturbation theory, with the ions held, on the structure from r²SCAN+U+rVV10 (U = 1.7 eV on Mn), in its magnetic order and averaged over that order's domains", "program": "dft", "known_error": "In our tests of HSE06 on 15 magnetic insulators, beside four in which it gave no value or didn't finish, the electronic permittivity was typically 6% from the measured one, and no crystal's mean error was much over 10%, except in two compounds of Eu, whose values were 20 and 51% too high, but no tested crystal was made of layers or chains."}, "notes": ["The indices and the reflectance, at normal incidence, hold well below the gap and above the vibrations, and the polarisability is by Clausius and Mossotti's relation. A single permittivity is a mean over directions, and the single index and the reflectance follow from the mean electronic permittivity. The principal indices are listed lowest first, and the birefringence is their spread.", "Tensors have x along a and y in the plane of a and b, and a Born tensor is that of the atom at its site's listed position, with a row for each direction of the field. An element's sites are numbered in the structure's order.", "The structure's stability wasn't tested in HSE06.", "The values leave out spin–orbit coupling.", "The remaining notes are on the crystal's structure and ground state.", "In our tests on oxides of divalent Mn or Ni, the gap in r²SCAN with a U was mostly too narrow, by up to 1.8 eV.", "r²SCAN+U+rVV10 can choose the wrong magnetic order, or give one to a crystal that really has none."], "caution": "The crystal's structure or ground state is in some doubt; see the notes after the results.", "values": {"electronic_permittivity": 3.58, "refractive_index": 1.89, "principal_refractive_indices": [1.858, 1.87, 1.95], "birefringence": 0.092, "reflectance_below_the_gap": 0.095, "electronic_polarisability_Å3_per_formula_unit": 24.3, "electronic_permittivity_tensor": [[3.76, 0, -0.11], [0, 3.5, 0], [-0.11, 0, 3.49]], "born_charges_e": [{"site": "Mn1", "mean": 2.42, "tensor": [[2.44, 0, -0.11], [0, 2.67, 0], [0.09, 0, 2.16]]}, {"site": "Mn2", "mean": 2.49, "tensor": [[2.81, 0, -0.12], [0, 2.39, 0], [-0.16, 0, 2.28]]}, {"site": "Mn3", "mean": 2.3, "tensor": [[2.34, 0.1, -0.04], [0.14, 2.32, -0.08], [0.05, -0.02, 2.24]]}, {"site": "Si", "mean": 3.44, "tensor": [[3.27, 0, 0], [0, 3.25, 0], [0.08, 0, 3.8]]}, {"site": "O1", "mean": -2.05, "tensor": [[-2.51, 0, -0.5], [0, -1.92, 0], [-0.6, 0, -1.72]]}, {"site": "O2", "mean": -1.88, "tensor": [[-2.19, 0, 1.24], [0, -1.47, 0], [0.52, 0, -2.0]]}, {"site": "O3", "mean": -2.08, "tensor": [[-1.62, 0, 0.13], [0, -1.77, 0], [0, 0, -2.86]]}, {"site": "O4", "mean": -1.78, "tensor": [[-1.62, -0.42, -0.25], [-0.53, -2.31, -0.38], [0.07, 0.03, -1.42]]}, {"site": "O5", "mean": -2.04, "tensor": [[-2.1, 0.37, 0.29], [0.29, -2.24, -0.4], [0.31, -0.46, -1.77]]}, {"site": "Te", "mean": 3.4, "tensor": [[4.01, 0, -0.63], [0, 3.26, 0], [-0.87, 0, 2.93]]}, {"site": "Cl1", "mean": -1.4, "tensor": [[-1.71, 0, 0.16], [0, -0.84, 0], [0.29, 0, -1.66]]}, {"site": "Cl2", "mean": -1.3, "tensor": [[-1.76, 0, -0.17], [0, -1.11, 0], [-0.2, 0, -1.04]]}]}, "structure": {"cell": {"a": 5.489, "b": 6.384, "c": 12.568, "beta": 94.25}, "sites": [["Mn", "2e", 0.0122, 0.25, 0.3313], ["Mn", "2e", 0.1446, 0.25, 0.8321], ["Mn", "4f", 0.3627, 0.0066, 0.1426], ["Si", "2e", 0.8456, 0.25, 0.0614], ["O", "2e", 0.1277, 0.25, 0.1121], ["O", "2e", 0.4844, 0.25, 0.7526], ["O", "2e", 0.8364, 0.25, 0.9302], ["O", "4f", 0.1065, 0.5446, 0.2807], ["O", "4f", 0.2895, 0.5357, 0.9036], ["Te", "2e", 0.7036, 0.25, 0.6414], ["Cl", "2e", 0.1478, 0.25, 0.5175], ["Cl", "2e", 0.5711, 0.25, 0.3254]], "relaxed_in": "r²SCAN+U+rVV10 (U = 1.7 eV on Mn)", "starting_structure": "a measured one from the Crystallography Open Database"}, "ground_state": {"method": "r²SCAN+U+rVV10", "program": "dft", "energy_above_hull_meV_per_atom": 0, "magnetic_order": "antiferromagnetic"}, "notes_on_the_results": {"notes": ["Light that passes straight through the layers has indices of 1.870 and 1.939, which differ by 0.069.", "The remaining notes are on the crystal's structure and ground state.", "In its magnetic order, a distortion shifts atoms by up to 0.01 Å, which is averaged out in the structure that is given."]}, "run_times": {"this_property": ["HSE06 single point (60 atoms, 8 k-points, spin-polarised): 2.5 min on 16 vCPUs (AMD EPYC).", "HSE06 DFPT permittivity and Born charges with their ground state (60 atoms, 8 k-points, further k-points of its own for the field's response, spin-polarised): 43 min on 32 vCPUs (AMD EPYC).", "Together these used 24 vCPU-hours."]}}